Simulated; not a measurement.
{"formula": "CsZn2CrBr8", "space_group": "R-3", "property": "refractive index and optical absorption", "method": {"name": "r²SCAN+U+rVV10 by independent particles, moved to HSE06's gap, without excitons, local fields, phonons or spin–orbit coupling", "program": "dft", "known_error": "We have no test on magnets, and in our tests on 54 other crystals with direct gaps over 1.2 eV, it missed the refractive index measured below the gap by 3% on average."}, "notes": ["In a magnet one shift for all transitions is crude, and those within an ion's own shell, which colour many such crystals, are missing.", "The onsets share the error of HSE06's gap. In our tests on 44 magnetic insulators of 3d metals, HSE06 missed the measured gap, mostly an edge of absorption, by 0.7 eV on average, and was usually too wide.", "Coordinates of k are in the reciprocal axes of the conventional cell.", "The remaining notes are on the crystal's structure and ground state.", "In our tests on five chlorides and bromides, the gap in r²SCAN with a U was up to 1.5 eV too narrow.", "r²SCAN+U+rVV10 can choose the wrong magnetic order, or give one to a crystal that really has none."], "caution": "The crystal's structure or ground state is in some doubt; see the notes after the results.", "values": {"refractive_index_at_long_wavelengths": 2.0, "electronic_permittivity": 4.0, "refractive_index_at_589_nm": 2.12, "refractive_index_at_589_nm_by_polarisation": {"across c": 2.11, "along c": 2.15}, "birefringence_at_long_wavelengths": 0.003, "birefringence_at_589_nm": 0.032, "abbe_number": null, "onset_of_direct_absorption_at_1_per_μm_eV": 2.43, "onset_above_band_gap_eV": 0.07, "onset_of_direct_absorption_at_10_per_μm_eV": 3.13, "direct_absorption_at_589_nm_per_μm": 0, "efficiency_of_an_ideal_solar_cell_0.5_μm_thick_by_direct_absorption_percent": 13.3}, "structure": {"cell": {"a": 6.521, "c": 28.452}, "sites": [["Cs", "3a", 0, 0, 0], ["Zn", "6c", 0, 0, 0.2433], ["Cr", "3b", 0, 0, 0.5], ["Br", "6c", 0, 0, 0.3254], ["Br", "18f", 0.008, 0.3624, 0.2181]], "relaxed_in": "r²SCAN+U+rVV10 (U = 1 eV on Cr)", "starting_structure": "a calculated one from the Alexandria database"}, "ground_state": {"method": "r²SCAN+U+rVV10", "program": "dft", "energy_above_hull_meV_per_atom": 49, "magnetic_order": "ferromagnetic", "kind_of_order_is_decided_in_this_method": false}, "notes_on_the_results": {"notes": ["Every transition is moved up by 0.87 eV, which makes the least direct gap 2.43 eV, as in HSE06. The band gap in HSE06 is 2.36 eV, and without phonons nothing is absorbed between the two.", "The transition across r²SCAN+U+rVV10's least direct gap, at a point near k = (0.28, 0.19, 1.2), is weak: its Kane energy 2|p|²/m is 0.10 eV, as a mean over polarisations (0.03 across c and 0.22 along c). The first transition at that point whose mean Kane energy is 1 eV or more lies 2.89 eV higher.", "The polarisations' onsets lie close together: their spread, from where one reaches 1 per μm to where all do, is 0.01 eV.", "Up to 9 eV, the mean ε₂, smoothed by 0.1 eV, has peaks of 0.69 at 2.5 eV, 1.8 at 4.1 eV and 2.8 at 5.6 eV.", "The mean index doesn't rise from 656 nm to 486, where it is 2.09 and 2.08, so it has no Abbe number.", "Sunlight (AM1.5G) offers 8.0 mA/cm² above the band gap of 2.36 eV, of which a film 500 nm thick on a mirror, with no reflection at its front, absorbs 7.0 by direct transitions. With only the radiative loss of a perfect absorber with that gap, a film's efficiency would be 13.3%.", "The remaining notes are on the crystal's structure and ground state.", "The crystal's relaxation moved far from the starting structure.", "The magnetic order is undecided, since the lowest states are too close to rank with confidence."]}, "run_times": {"this_property": ["HSE06 single point with band energies (12 atoms, 25 k-points, bands at 6 k-points, spin-polarised): 61 s on 16 vCPUs (Intel Xeon).", "r²SCAN+U+rVV10 single point with independent-particle optics (12 atoms, 196 k-points, 120 bands, k·p interpolation between the k-points, spin-polarised): 2.3 min on 16 vCPUs (Intel Xeon).", "r²SCAN+U+rVV10 single point with independent-particle optics (12 atoms, 196 k-points, 1 k-point for the optics, 28 empty bands, spin-polarised): 47 s on 16 vCPUs (Intel Xeon).", "Together these used 66 vCPU-minutes."]}}